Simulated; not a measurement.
{"series": "dissociative adsorption, as the site changes (reaction: Si₂H₆(g) → Si₂H₅* + H*; crystal: Si; face: (001)-2×1; cover of the other sites: none; site's atoms: Si and Ge)", "what_changes": "the site", "about": "These values are gathered from the members' own records, and the series may have further members that aren't given here. A pair of members is compared in the methods that have both. The methods disagree on it if two put it in opposite orders, each by more than any stated margin, and it's otherwise too close to tell if one is within that margin. Signs are counted likewise. A percentage is null where the mean size is within the margin. Agreement between methods doesn't show that they're right.", "quantities": [{"quantity": "the barrier from the lowest earlier minimum on the surface to the saddle, in eV", "methods_and_checks": ["Plane-wave PAW DFT on slabs in the DFT code, with no zero-point terms. A learned potential proposed the structures, r²SCAN+rVV10 converged them, and any other method is a single point on those. This sort of step missed our check against measurements. Against 3 measured activation energies of hydrides' and HCl's sticking on Si(001) and Ge(001), with zero-point terms added and the lowest of our mechanisms for each, r²SCAN+rVV10 was off by 0.33 eV on average (98% of their mean size), and too low in each. On the same structures the error was 0.26 eV (77%) in HSE06-D3(BJ), 0.21 eV (62%) in rev-vdW-DF2, 0.19 eV (57%) in RPBE. An apparent activation energy of sticking is only a rough measure of the saddle's energy from the gas. RPBE has no dispersion term, so can put a state that dispersion binds, as it does a large adsorbed molecule, far too high. The methods' agreement is therefore also counted without it."], "members": [{"member": "at neighbouring atoms of two dimers in one row (bare Si and bare Ge)", "note": "Its own record lists a doubt.", "r²SCAN+rVV10": 0.45, "HSE06-D3(BJ)": 0.56, "rev-vdW-DF2": 0.47, "RPBE": 0.39}, {"member": "at the two atoms of one dimer (bare Si and bare Ge)", "r²SCAN+rVV10": 0.3, "HSE06-D3(BJ)": 0.4, "rev-vdW-DF2": 0.42, "RPBE": 0.34}], "agreement": {"margin": 0.03, "all methods but RPBE": {"on_each_member's_sign": {"agree": 2, "disagree": 0}, "on_each_pair's_order": {"agree": 1, "disagree": 0}}, "all methods": {"on_each_member's_sign": {"agree": 2, "disagree": 0}, "on_each_pair's_order": {"agree": 1, "disagree": 0}}, "HSE06-D3(BJ) against r²SCAN+rVV10": {"on_each_member's_sign": {"agree": 2, "disagree": 0}, "on_each_pair's_order": {"agree": 1, "disagree": 0}, "mean_difference": 0.105, "mean_absolute_difference_as_percent_of_the_mean_size": 28.0, "mean_absolute_difference_in_changes_between_members_as_percent_of_their_mean_size": 6.7}, "rev-vdW-DF2 against r²SCAN+rVV10": {"on_each_member's_sign": {"agree": 2, "disagree": 0}, "on_each_pair's_order": {"agree": 1, "disagree": 0}, "mean_difference": 0.07, "mean_absolute_difference_as_percent_of_the_mean_size": 18.7, "mean_absolute_difference_in_changes_between_members_as_percent_of_their_mean_size": 66.7}, "RPBE against r²SCAN+rVV10": {"on_each_member's_sign": {"agree": 2, "disagree": 0}, "on_each_pair's_order": {"agree": 1, "disagree": 0}, "mean_difference": -0.01, "mean_absolute_difference_as_percent_of_the_mean_size": 13.3, "mean_absolute_difference_in_changes_between_members_as_percent_of_their_mean_size": 66.7}}}, {"quantity": "the largest rise on the whole way from the reactants to the products, any desorption included, in eV", "methods_and_checks": ["Plane-wave PAW DFT on slabs in the DFT code, with no zero-point terms. A learned potential proposed the structures, r²SCAN+rVV10 converged them, and any other method is a single point on those. This sort of step missed our check against measurements. Against 3 measured activation energies of hydrides' and HCl's sticking on Si(001) and Ge(001), with zero-point terms added and the lowest of our mechanisms for each, r²SCAN+rVV10 was off by 0.33 eV on average (98% of their mean size), and too low in each. On the same structures the error was 0.26 eV (77%) in HSE06-D3(BJ), 0.21 eV (62%) in rev-vdW-DF2, 0.19 eV (57%) in RPBE. An apparent activation energy of sticking is only a rough measure of the saddle's energy from the gas. RPBE has no dispersion term, so can put a state that dispersion binds, as it does a large adsorbed molecule, far too high. The methods' agreement is therefore also counted without it."], "members": [{"member": "at neighbouring atoms of two dimers in one row (bare Si and bare Ge)", "note": "Its own record lists a doubt.", "r²SCAN+rVV10": 0.45, "HSE06-D3(BJ)": 0.56, "rev-vdW-DF2": 0.47, "RPBE": 0.55}, {"member": "at the two atoms of one dimer (bare Si and bare Ge)", "r²SCAN+rVV10": 0.3, "HSE06-D3(BJ)": 0.4, "rev-vdW-DF2": 0.42, "RPBE": 0.45}], "agreement": {"margin": 0.03, "all methods but RPBE": {"on_each_member's_sign": {"agree": 2, "disagree": 0}, "on_each_pair's_order": {"agree": 1, "disagree": 0}}, "all methods": {"on_each_member's_sign": {"agree": 2, "disagree": 0}, "on_each_pair's_order": {"agree": 1, "disagree": 0}}, "HSE06-D3(BJ) against r²SCAN+rVV10": {"on_each_member's_sign": {"agree": 2, "disagree": 0}, "on_each_pair's_order": {"agree": 1, "disagree": 0}, "mean_difference": 0.105, "mean_absolute_difference_as_percent_of_the_mean_size": 28.0, "mean_absolute_difference_in_changes_between_members_as_percent_of_their_mean_size": 6.7}, "rev-vdW-DF2 against r²SCAN+rVV10": {"on_each_member's_sign": {"agree": 2, "disagree": 0}, "on_each_pair's_order": {"agree": 1, "disagree": 0}, "mean_difference": 0.07, "mean_absolute_difference_as_percent_of_the_mean_size": 18.7, "mean_absolute_difference_in_changes_between_members_as_percent_of_their_mean_size": 66.7}, "RPBE against r²SCAN+rVV10": {"on_each_member's_sign": {"agree": 2, "disagree": 0}, "on_each_pair's_order": {"agree": 1, "disagree": 0}, "mean_difference": 0.125, "mean_absolute_difference_as_percent_of_the_mean_size": 33.3, "mean_absolute_difference_in_changes_between_members_as_percent_of_their_mean_size": 33.3}}}, {"quantity": "the saddle's energy from the gas, in eV", "methods_and_checks": ["Plane-wave PAW DFT on slabs in the DFT code, with no zero-point terms. A learned potential proposed the structures, r²SCAN+rVV10 converged them, and any other method is a single point on those. This sort of step missed our check against measurements. Against 3 measured activation energies of hydrides' and HCl's sticking on Si(001) and Ge(001), with zero-point terms added and the lowest of our mechanisms for each, r²SCAN+rVV10 was off by 0.33 eV on average (98% of their mean size), and too low in each. On the same structures the error was 0.26 eV (77%) in HSE06-D3(BJ), 0.21 eV (62%) in rev-vdW-DF2, 0.19 eV (57%) in RPBE. An apparent activation energy of sticking is only a rough measure of the saddle's energy from the gas. RPBE has no dispersion term, so can put a state that dispersion binds, as it does a large adsorbed molecule, far too high. The methods' agreement is therefore also counted without it."], "members": [{"member": "at neighbouring atoms of two dimers in one row (bare Si and bare Ge)", "note": "Its own record lists a doubt.", "r²SCAN+rVV10": -0.16, "HSE06-D3(BJ)": -0.25, "rev-vdW-DF2": -0.11, "RPBE": 0.55}, {"member": "at the two atoms of one dimer (bare Si and bare Ge)", "r²SCAN+rVV10": -0.38, "HSE06-D3(BJ)": -0.48, "rev-vdW-DF2": -0.23, "RPBE": 0.45}], "agreement": {"margin": 0.03, "all methods but RPBE": {"on_each_member's_sign": {"agree": 2, "disagree": 0}, "on_each_pair's_order": {"agree": 1, "disagree": 0}}, "all methods": {"on_each_member's_sign": {"agree": 0, "disagree": 2}, "on_each_pair's_order": {"agree": 1, "disagree": 0}}, "HSE06-D3(BJ) against r²SCAN+rVV10": {"on_each_member's_sign": {"agree": 2, "disagree": 0}, "on_each_pair's_order": {"agree": 1, "disagree": 0}, "mean_difference": -0.095, "mean_absolute_difference_as_percent_of_the_mean_size": 35.2, "mean_absolute_difference_in_changes_between_members_as_percent_of_their_mean_size": 4.5}, "rev-vdW-DF2 against r²SCAN+rVV10": {"on_each_member's_sign": {"agree": 2, "disagree": 0}, "on_each_pair's_order": {"agree": 1, "disagree": 0}, "mean_difference": 0.1, "mean_absolute_difference_as_percent_of_the_mean_size": 37.0, "mean_absolute_difference_in_changes_between_members_as_percent_of_their_mean_size": 45.5}, "RPBE against r²SCAN+rVV10": {"on_each_member's_sign": {"agree": 0, "disagree": 2}, "on_each_pair's_order": {"agree": 1, "disagree": 0}, "mean_difference": 0.77, "mean_absolute_difference_as_percent_of_the_mean_size": 285.2, "mean_absolute_difference_in_changes_between_members_as_percent_of_their_mean_size": 54.5}}}, {"quantity": "the adsorption energy, in eV", "methods_and_checks": ["Plane-wave PAW DFT on slabs in the DFT code, with no zero-point terms. A learned potential proposed the structures, r²SCAN+rVV10 converged them, and any other method is a single point on those. This sort of step missed our check against measurements. Against 3 measured activation energies of hydrides' and HCl's sticking on Si(001) and Ge(001), with zero-point terms added and the lowest of our mechanisms for each, r²SCAN+rVV10 was off by 0.33 eV on average (98% of their mean size), and too low in each. On the same structures the error was 0.26 eV (77%) in HSE06-D3(BJ), 0.21 eV (62%) in rev-vdW-DF2, 0.19 eV (57%) in RPBE. An apparent activation energy of sticking is only a rough measure of the saddle's energy from the gas. RPBE has no dispersion term, so can put a state that dispersion binds, as it does a large adsorbed molecule, far too high. The methods' agreement is therefore also counted without it."], "members": [{"member": "at neighbouring atoms of two dimers in one row (bare Si and bare Ge)", "note": "Its own record lists a doubt.", "r²SCAN+rVV10": -0.62, "HSE06-D3(BJ)": -0.81, "rev-vdW-DF2": -0.58, "RPBE": 0.16}, {"member": "at the two atoms of one dimer (bare Si and bare Ge)", "r²SCAN+rVV10": -0.69, "HSE06-D3(BJ)": -0.88, "rev-vdW-DF2": -0.65, "RPBE": 0.11}], "agreement": {"margin": 0.03, "all methods but RPBE": {"on_each_member's_sign": {"agree": 2, "disagree": 0}, "on_each_pair's_order": {"agree": 1, "disagree": 0}}, "all methods": {"on_each_member's_sign": {"agree": 0, "disagree": 2}, "on_each_pair's_order": {"agree": 1, "disagree": 0}}, "HSE06-D3(BJ) against r²SCAN+rVV10": {"on_each_member's_sign": {"agree": 2, "disagree": 0}, "on_each_pair's_order": {"agree": 1, "disagree": 0}, "mean_difference": -0.19, "mean_absolute_difference_as_percent_of_the_mean_size": 29.0, "mean_absolute_difference_in_changes_between_members_as_percent_of_their_mean_size": 0.0}, "rev-vdW-DF2 against r²SCAN+rVV10": {"on_each_member's_sign": {"agree": 2, "disagree": 0}, "on_each_pair's_order": {"agree": 1, "disagree": 0}, "mean_difference": 0.04, "mean_absolute_difference_as_percent_of_the_mean_size": 6.1, "mean_absolute_difference_in_changes_between_members_as_percent_of_their_mean_size": 0.0}, "RPBE against r²SCAN+rVV10": {"on_each_member's_sign": {"agree": 0, "disagree": 2}, "on_each_pair's_order": {"agree": 1, "disagree": 0}, "mean_difference": 0.79, "mean_absolute_difference_as_percent_of_the_mean_size": 120.6, "mean_absolute_difference_in_changes_between_members_as_percent_of_their_mean_size": 28.6}}}, {"quantity": "the reaction energy, in eV", "methods_and_checks": ["Plane-wave PAW DFT on slabs in the DFT code, with no zero-point terms. A learned potential proposed the structures, r²SCAN+rVV10 converged them, and any other method is a single point on those. This sort of step missed our check against measurements. Against 3 measured activation energies of hydrides' and HCl's sticking on Si(001) and Ge(001), with zero-point terms added and the lowest of our mechanisms for each, r²SCAN+rVV10 was off by 0.33 eV on average (98% of their mean size), and too low in each. On the same structures the error was 0.26 eV (77%) in HSE06-D3(BJ), 0.21 eV (62%) in rev-vdW-DF2, 0.19 eV (57%) in RPBE. An apparent activation energy of sticking is only a rough measure of the saddle's energy from the gas. RPBE has no dispersion term, so can put a state that dispersion binds, as it does a large adsorbed molecule, far too high. The methods' agreement is therefore also counted without it."], "members": [{"member": "at neighbouring atoms of two dimers in one row (bare Si and bare Ge)", "note": "Its own record lists a doubt.", "r²SCAN+rVV10": -2.09, "HSE06-D3(BJ)": -2.19, "rev-vdW-DF2": -1.62, "RPBE": -0.92}, {"member": "at the two atoms of one dimer (bare Si and bare Ge)", "r²SCAN+rVV10": -2.23, "HSE06-D3(BJ)": -2.38, "rev-vdW-DF2": -1.93, "RPBE": -1.21}], "agreement": {"margin": 0.03, "all methods but RPBE": {"on_each_member's_sign": {"agree": 2, "disagree": 0}, "on_each_pair's_order": {"agree": 1, "disagree": 0}}, "all methods": {"on_each_member's_sign": {"agree": 2, "disagree": 0}, "on_each_pair's_order": {"agree": 1, "disagree": 0}}, "HSE06-D3(BJ) against r²SCAN+rVV10": {"on_each_member's_sign": {"agree": 2, "disagree": 0}, "on_each_pair's_order": {"agree": 1, "disagree": 0}, "mean_difference": -0.125, "mean_absolute_difference_as_percent_of_the_mean_size": 5.8, "mean_absolute_difference_in_changes_between_members_as_percent_of_their_mean_size": 35.7}, "rev-vdW-DF2 against r²SCAN+rVV10": {"on_each_member's_sign": {"agree": 2, "disagree": 0}, "on_each_pair's_order": {"agree": 1, "disagree": 0}, "mean_difference": 0.385, "mean_absolute_difference_as_percent_of_the_mean_size": 17.8, "mean_absolute_difference_in_changes_between_members_as_percent_of_their_mean_size": 121.4}, "RPBE against r²SCAN+rVV10": {"on_each_member's_sign": {"agree": 2, "disagree": 0}, "on_each_pair's_order": {"agree": 1, "disagree": 0}, "mean_difference": 1.09, "mean_absolute_difference_as_percent_of_the_mean_size": 50.7, "mean_absolute_difference_in_changes_between_members_as_percent_of_their_mean_size": 107.1}}}]}